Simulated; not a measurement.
{"formula": "Co8NiSi4B2", "space_group": "I-42m", "property": "magnetocrystalline anisotropy and orbital moments", "method": {"name": "r²SCAN with spin–orbit coupling, in the projected form, by second variation, summed by tetrahedra, without the spins' canting", "program": "dft", "known_error": "On 20 ferromagnetic metals in our tests, given their measured structures and orders, it had the measured easy direction for 16 and the anisotropy constant within a factor of two for 10, but another order can reverse its sign. r²SCAN has no unique form for spins that can tilt. On 60 random magnets with small cells, in the DFT code but with smearing, older PAW data and coarser k-meshes, the spin–orbit part in its multicollinear form, which we trust less, differed from the projected form's by a median of 21%, and had the other sign for 6."}, "notes": ["The anisotropy field is 2K/M, the magnetic hardness is √(K/μ₀M²), and the bound on the energy product is for a coercivity as large as that field.", "The anisotropy is for 0 K, and includes the dipolar energy. We haven't tested the orbital moments against measurements.", "The remaining notes are on the crystal's structure and ground state.", "r²SCAN puts the magnetic metals Cr, Fe and Co too low in energy beside many of their compounds, so one that has been made can seem unstable, most of all where that element is among its competing phases.", "r²SCAN can give a metal moments that are too large, or that the real one lacks, and can choose the wrong order."], "structure": {"cell": {"a": 8.487, "c": 4.173}, "sites": [["Co", "16j", 0.0767, 0.294, 0.2438], ["Ni", "2a", 0, 0, 0], ["Si", "8i", 0.1575, 0.1575, 0.705], ["B", "4c", 0, 0.5, 0]], "relaxed_in": "r²SCAN", "starting_structure": "a calculated one, made by putting other elements into a structure from the Materials Project or the Crystallography Open Database and relaxing it with the learned potential PET-OMat"}, "values": {"anisotropy_constant_MJ_per_m3": 0.33, "anisotropy_energy_meV_per_magnetic_atom": 0.039, "easy_axis": "c", "direction_is_clear_of_the_k_point_error": true, "anisotropy_field_T": 1.6, "magnetic_hardness_parameter": 1.21, "bound_on_the_energy_product_kJ_per_m3": 56, "spin_magnetisation_T": 0.53, "orbital_moments_μB": {"spins along c": {"Co": 0.023, "Ni": 0.002, "B": -0.002}, "spins along a": {"Co": 0.023, "Ni": 0.0, "B": -0.001}}}, "ground_state": {"method": "r²SCAN", "program": "dft", "energy_above_hull_meV_per_atom": 2, "magnetic_order": "ferromagnetic"}, "notes_on_the_results": {"notes": ["Spin–orbit coupling is added to the collinear state by second variation. In r²SCAN the spin moments within atomic spheres are Co 0.93, Ni 0.18, Si −0.04, B −0.03 μB.", "The easy axis is c. Spins at right angles to it, along a, cost 0.0387 meV per magnetic atom more, so K = 0.330 MJ/m³, to within about 0.015 from the k-points and how they are summed.", "In meV per magnetic atom, the energy along a less that along c is made of +0.0357 from spin–orbit coupling in second variation with smearing, −0.0001 from removing the smearing and +0.0031 from the dipolar fields between the atoms (without a sample's shape). Half the change in each element's spin–orbit energy is Co +0.0318, Ni +0.0026, Si +0.0006, B +0.0000. That splits what two elements cause together equally between them, and would add up to the first part if second order were exact.", "Orbital moments are means over a site's atoms, projected on orthogonalised (Löwdin) atomic orbitals, in second variation, and positive where parallel to the atom's spin.", "The dipolar part is summed over the spin density of the run without spin–orbit coupling. It leaves out each atom's field on itself, taking an atom to be all the points that lie nearest to it.", "In its projected form, r²SCAN sees the spin density only along the direction that is being tested, so a tilt of the spins away from that direction has no exchange field. Symmetry lets the spins cant when they lie along some of these directions. The projected form leaves out the energy of that canting, which can exceed the whole anisotropy, and reverse its sign.", "The finest k-mesh has 2,880 points. The directions' energies are summed on it by tetrahedra, which have no smearing but converge more slowly with the k-mesh. The density, the spin and orbital moments and the elements' shares have a Gaussian smearing of 0.1 eV. The PAW data and the cutoff, of 561 eV, are the defaults of the DFT code."]}, "run_times": {"this_property": ["r²SCAN single point (15 atoms, 360 k-points, spin-polarised): 62 s on 4 vCPUs (Intel Xeon).", "NumPy and SciPy, dipolar sum over the spin density: 9 s on 4 vCPUs (Intel Xeon).", "r²SCAN single point with force-theorem magnetic anisotropy, continued from the converged state (15 atoms, 360 k-points, 2,880-point k-mesh for the non-self-consistent bands, spin-polarised): 14 min on 4 vCPUs (Intel Xeon).", "Together these used 62 vCPU-minutes."]}}